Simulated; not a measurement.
{"formula": "CrFe2Zn", "space_group": "Cmmm", "property": "electric field gradients and quadrupole couplings", "method": {"name": "r²SCAN", "program": "dft", "known_error": "In our tests on 74 crystals, none a known magnet or with a U, 83 quadrupole couplings lay typically 10% from the measured ones, but small ones can be far off, and in four salts with nearly degenerate d orbitals Fe's Mössbauer splittings were mostly 1.6 to 3 times too large."}, "notes": ["The gradients are for atoms at rest. Vzz is the tensor's principal value of largest size. A coupling is the size of eQVzz/h, for the isotope's tabulated quadrupole moment Q (Stone, IAEA, INDC(NDS)-0833, 2021).", "The gradients are those of the magnetic state, whose order, uneven filling of the orbitals or slight distortion can give a site a gradient or an asymmetry that the structure's symmetry forbids. Where it makes a site's atoms differ, the largest is given. An NQR line leaves out the hyperfine field of that order, which would split it.", "The remaining notes are on the crystal's structure and ground state.", "r²SCAN puts the magnetic metals Cr, Fe and Co too low in energy beside many of their compounds, so one that has been made can seem unstable, most of all where that element is among its competing phases.", "r²SCAN can give a metal moments that are too large, or that the real one lacks, and can choose the wrong order."], "caution": "Some of these results are doubtful; see the notes after them.", "values": {"sites": {"Cr": {"Vzz_1e21_V_per_m2": 0.34, "asymmetry": 0.61, "isotope": "53Cr", "quadrupole_coupling_size_MHz": 1.24, "highest_NQR_line_MHz": 0.656}, "Fe": {"Vzz_1e21_V_per_m2": 3.88, "asymmetry": 0.12}, "Zn": {"Vzz_1e21_V_per_m2": -3.43, "asymmetry": 0.24, "Vzz_axis": "along c", "isotope": "67Zn", "quadrupole_coupling_size_MHz": 10.1, "highest_NQR_line_MHz": 3.0}}}, "structure": {"cell": {"a": 2.941, "b": 3.964, "c": 8.218}, "sites": [["Cr", "2a", 0, 0, 0], ["Fe", "4l", 0, 0.5, 0.2438], ["Zn", "2d", 0, 0, 0.5]], "relaxed_in": "r²SCAN", "starting_structure": "a calculated one from the Alexandria database"}, "ground_state": {"method": "r²SCAN", "program": "dft", "energy_above_hull_meV_per_atom": 207, "magnetic_order": "ferrimagnetic", "kind_of_order_is_decided_in_this_method": false}, "notes_on_the_results": {"notes": ["At Cr and Fe, a coarser mesh of k-points may change the gradient by up to a quarter, or by 0.04 × 10²¹ V/m² where it is small.", "The remaining notes are on the crystal's structure and ground state.", "The magnetic order is undecided, since the lowest states are too close to rank with confidence."]}, "run_times": {"this_property": ["r²SCAN single point with electric field gradients, 2 runs (4 atoms, spin-polarised): 48 s (7,840 k-points) and 2.2 min (20,216 k-points) on 16 vCPUs (AMD EPYC)."]}}